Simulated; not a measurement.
{"series": "Capture at the levels of Hf_In–v_Ga in crystalline InGaZnO₄, with Ga and Zn ordered in rows", "what_changes": "the charge", "about": "These values are gathered from the members' own records, and the series may have further members that aren't given here. A pair of members is compared in the methods that have both. The methods disagree on it if two put it in opposite orders, each by more than any stated margin, and it's otherwise too close to tell if one is within that margin. Signs are counted likewise. A percentage is null where the mean size is within the margin. Agreement between methods doesn't show that they're right.", "quantities": [{"quantity": "the level above the valence band, in eV", "methods_and_checks": ["DFT, in supercells of 120 to 224 sites, with the screened hybrid HSE06, r²SCAN with 1/ε∞ of exact exchange (DD-r²SCAN), the middle-range hybrid HISS and plain r²SCAN. Each has its own band edges and its own curves, along the line between the two charges' minima. A small v is a vacancy. HSE06's levels passed their lab check, missing 55 measured ones, mostly in Si, Ge and GaN, by 0.13 eV on average (10% of the gap), while HISS's and r²SCAN's failed it. HSE06's differences within a host missed by 0.14 eV, nearly their own mean size, its only three in oxides were about 0.4 eV too shallow, and no gate oxide or silicon nitride was checked."], "members": [{"member": "(+3/+2)", "note": "It lies on site 1 of In's 2 kinds (6 O at a mean 2.19 Å in the crystal). Its own record has further notes. It's outside the gap in r²SCAN. The search for starts, in HSE06 or r²SCAN, met a state well under its own lowest Hf_In–v_Ga(+2), at this charge or another, in which the host had rearranged further or another defect had formed. That state wasn't taken as a start.", "HSE06": 0.48, "DD-r²SCAN": 1.15, "HISS": 1.04}, {"member": "(+2/+1)", "note": "It lies on site 1 of In's 2 kinds (6 O at a mean 2.19 Å in the crystal). Its own record has further notes. The search for starts, in HSE06 or r²SCAN, met a state well under its own lowest Hf_In–v_Ga(+2), at this charge or another, in which the host had rearranged further or another defect had formed. That state wasn't taken as a start.", "HSE06": 0.67, "DD-r²SCAN": 1.34, "HISS": 1.3, "r²SCAN": 0.16}, {"member": "(0/-1)", "note": "It lies on site 2 of In's 2 kinds (6 O at a mean 2.19 Å in the crystal). 0 is never the stable charge.", "HSE06": 1.11, "DD-r²SCAN": 1.76, "HISS": 1.65, "r²SCAN": 0.35}, {"member": "(-1/-2)", "note": "It lies on site 2 of In's 2 kinds (6 O at a mean 2.19 Å in the crystal). Its own record has further notes.", "HSE06": 1.41, "DD-r²SCAN": 2.1, "HISS": 2.01, "r²SCAN": 0.68}], "agreement": {"margin": 0.03, "all methods": {"on_each_member's_sign": {"agree": 4, "disagree": 0}, "on_each_pair's_order": {"agree": 6, "disagree": 0}}, "DD-r²SCAN against HSE06": {"on_each_member's_sign": {"agree": 4, "disagree": 0}, "on_each_pair's_order": {"agree": 6, "disagree": 0}, "mean_difference": 0.67, "mean_absolute_difference_as_percent_of_the_mean_size": 73.0, "mean_absolute_difference_in_changes_between_members_as_percent_of_their_mean_size": 3.7}, "HISS against HSE06": {"on_each_member's_sign": {"agree": 4, "disagree": 0}, "on_each_pair's_order": {"agree": 6, "disagree": 0}, "mean_difference": 0.582, "mean_absolute_difference_as_percent_of_the_mean_size": 63.5, "mean_absolute_difference_in_changes_between_members_as_percent_of_their_mean_size": 9.6}, "r²SCAN against HSE06": {"on_each_member's_sign": {"disagree": 0}, "on_each_pair's_order": {"disagree": 0}, "mean_difference": -0.667, "mean_absolute_difference_as_percent_of_the_mean_size": 62.7, "mean_absolute_difference_in_changes_between_members_as_percent_of_their_mean_size": 33.8}}}, {"quantity": "the mean of the two charges' relaxation energies, in eV", "methods_and_checks": ["DFT, in supercells of 120 to 224 sites, with the screened hybrid HSE06, r²SCAN with 1/ε∞ of exact exchange (DD-r²SCAN), the middle-range hybrid HISS and plain r²SCAN. Each has its own band edges and its own curves, along the line between the two charges' minima. A small v is a vacancy. These missed their lab check: 20 in HSE06, mostly in GaN, were too large by 0.17 eV on average (53% of their mean), as an offset and not a factor, though changes within a host were good to 28%."], "members": [{"member": "(+3/+2)", "note": "It lies on site 1 of In's 2 kinds (6 O at a mean 2.19 Å in the crystal). Its own record has further notes.", "HSE06": 1.02, "DD-r²SCAN": 1.23, "HISS": 1.33}, {"member": "(+2/+1)", "note": "It lies on site 1 of In's 2 kinds (6 O at a mean 2.19 Å in the crystal). Its own record has further notes. In HSE06 and DD-r²SCAN Hf_In–v_Ga(+1) changes its electronic state on the way to the conduction band, probably as its remaining hole hops to the carrier's atom.", "HSE06": 1.02, "DD-r²SCAN": 1.22, "HISS": 1.33, "r²SCAN": 0.45}, {"member": "(0/-1)", "note": "It lies on site 2 of In's 2 kinds (6 O at a mean 2.19 Å in the crystal). 0 is never the stable charge.", "HSE06": 1.01, "DD-r²SCAN": 1.2, "HISS": 1.31, "r²SCAN": 0.44}, {"member": "(-1/-2)", "note": "It lies on site 2 of In's 2 kinds (6 O at a mean 2.19 Å in the crystal). Its own record has further notes.", "HSE06": 1.09, "DD-r²SCAN": 1.29, "HISS": 1.39, "r²SCAN": 0.45}], "agreement": {"margin": 0.03, "all methods": {"on_each_member's_sign": {"agree": 4, "disagree": 0}, "on_each_pair's_order": {"disagree": 0, "too_close_to_tell": 5}}, "DD-r²SCAN against HSE06": {"on_each_member's_sign": {"agree": 4, "disagree": 0}, "on_each_pair's_order": {"disagree": 0}, "mean_difference": 0.2, "mean_absolute_difference_as_percent_of_the_mean_size": 19.3, "mean_absolute_difference_in_changes_between_members_as_percent_of_their_mean_size": 25.0}, "HISS against HSE06": {"on_each_member's_sign": {"agree": 4, "disagree": 0}, "on_each_pair's_order": {"disagree": 0}, "mean_difference": 0.305, "mean_absolute_difference_as_percent_of_the_mean_size": 29.5, "mean_absolute_difference_in_changes_between_members_as_percent_of_their_mean_size": 16.7}, "r²SCAN against HSE06": {"on_each_member's_sign": {"disagree": 0}, "on_each_pair's_order": {"agree": 0, "disagree": 0}, "mean_difference": -0.593, "mean_absolute_difference_as_percent_of_the_mean_size": 57.1, "mean_absolute_difference_in_changes_between_members_as_percent_of_their_mean_size": 87.5}}}, {"quantity": "the classical barrier to capturing an electron, in eV, where the level is in the gap and the curves give one under 2.5", "methods_and_checks": ["DFT, in supercells of 120 to 224 sites, with the screened hybrid HSE06, r²SCAN with 1/ε∞ of exact exchange (DD-r²SCAN), the middle-range hybrid HISS and plain r²SCAN. Each has its own band edges and its own curves, along the line between the two charges' minima. A small v is a vacancy. These missed their lab check: half of 16 in HSE06 were 0.12 to 2.3 eV where the measured activation energy is under 0.09, so a high one doesn't show that the real capture is slow."], "members": [{"member": "(+3/+2)", "note": "It lies on site 1 of In's 2 kinds (6 O at a mean 2.19 Å in the crystal). Its own record has further notes. HSE06's, DD-r²SCAN's and HISS's rest on an extended curve."}, {"member": "(+2/+1)", "note": "It lies on site 1 of In's 2 kinds (6 O at a mean 2.19 Å in the crystal). Its own record has further notes. HSE06's, DD-r²SCAN's and HISS's rest on an extended curve. In HSE06 and DD-r²SCAN Hf_In–v_Ga(+1) changes its electronic state on the way to the conduction band, probably as its remaining hole hops to the carrier's atom."}, {"member": "(0/-1)", "note": "It lies on site 2 of In's 2 kinds (6 O at a mean 2.19 Å in the crystal). 0 is never the stable charge. HSE06's, DD-r²SCAN's and r²SCAN's rest on an extended curve."}, {"member": "(-1/-2)", "note": "It lies on site 2 of In's 2 kinds (6 O at a mean 2.19 Å in the crystal). Its own record has further notes.", "HSE06": 0.02, "DD-r²SCAN": 0.06, "HISS": 0.05}]}, {"quantity": "the classical barrier to capturing a hole, in eV, where the level is in the gap and the curves give one under 2.5", "methods_and_checks": ["DFT, in supercells of 120 to 224 sites, with the screened hybrid HSE06, r²SCAN with 1/ε∞ of exact exchange (DD-r²SCAN), the middle-range hybrid HISS and plain r²SCAN. Each has its own band edges and its own curves, along the line between the two charges' minima. A small v is a vacancy. These missed their lab check: half of 16 in HSE06 were 0.12 to 2.3 eV where the measured activation energy is under 0.09, so a high one doesn't show that the real capture is slow."], "members": [{"member": "(+3/+2)", "note": "It lies on site 1 of In's 2 kinds (6 O at a mean 2.19 Å in the crystal). Its own record has further notes. DD-r²SCAN's rests on an extended curve.", "HSE06": 0.06, "DD-r²SCAN": 0.0, "HISS": 0.01}, {"member": "(+2/+1)", "note": "It lies on site 1 of In's 2 kinds (6 O at a mean 2.19 Å in the crystal). Its own record has further notes. HSE06's, DD-r²SCAN's and HISS's rest on an extended curve.", "HSE06": 0.02, "DD-r²SCAN": 0.02, "HISS": 0.0, "r²SCAN": 0.05}, {"member": "(0/-1)", "note": "It lies on site 2 of In's 2 kinds (6 O at a mean 2.19 Å in the crystal). 0 is never the stable charge. HSE06's, DD-r²SCAN's and HISS's rest on an extended curve.", "HSE06": 0.04, "HISS": 0.08, "r²SCAN": 0.0}, {"member": "(-1/-2)", "note": "It lies on site 2 of In's 2 kinds (6 O at a mean 2.19 Å in the crystal). Its own record has further notes. HSE06's, DD-r²SCAN's, HISS's and r²SCAN's rest on an extended curve.", "HSE06": 0.05, "r²SCAN": 0.05}]}]}